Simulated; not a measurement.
{"formula": "Ge", "space_group": "P6_3/mmc", "property": "phonon-limited carrier mobility", "of": {"carriers": "electrons"}, "method": {"name": "An attempt at the Boltzmann equation with all phonons and electron–phonon matrix elements in PBEsol at the structure given", "program": "ABINIT 10.8.3"}, "caution": "Some of these results are doubtful; see the notes after them.", "values": {"drift_mobility_300K_cm2_per_V_s": null}, "structure": {"cell": {"a": 4.004, "c": 13.144}, "sites": [["Ge", "4e", 0, 0, 0.0932], ["Ge", "4f", "1/3", "2/3", 0.1559]], "relaxed_in": "r²SCAN", "starting_structure": "a calculated one from the Materials Project"}, "ground_state": {"method": "r²SCAN", "program": "our DFT code", "energy_above_hull_meV_per_atom": 8, "magnetic_order": "none"}, "notes_on_the_results": {"notes": ["No value is given, since we calculate the scattering in PBEsol, in which this crystal's valence and conduction bands overlap or lie under 0.1 eV apart, or else meet once spin–orbit coupling is added.", "The remaining notes are on the crystal's structure and ground state.", "Another structure of this formula, a measured one (COD 9011999) in space group Fd-3m, lies 7 meV per atom below the crystal.", "In r²SCAN, a gap as narrow as this crystal's is often half the real one, or less."], "on_the_method": {"known_error": "It leaves out defects, dopants, polarons and two-phonon scattering, and our tests, in which ten mobilities came out 0.7 to 3.2 times those measured, had no run that failed a check, as this one did."}}, "run_times": {"this_property": ["ABINIT, PBEsol search for band valleys with its ground state (8 atoms): 2.1 min on 32 vCPUs (AMD EPYC)."]}}